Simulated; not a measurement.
{"formula": "BaWO4", "space_group": "I4_1/a", "property": "the phonon spectrum, its stability, and the vibrational entropy and zero-point energy", "method": {"name": "harmonic phonons, starting from the crystal as relaxed in r²SCAN", "program": "dft", "settings": {"functional": "r2SCAN"}, "run_in": "r²SCAN", "as_run": ["Harmonic phonons with r²SCAN, by frozen waves at 4 distinct wavevectors, interpolated by phonopy from a superlattice that is at least 11 Å across. The LO–TO splitting is from Born charges and ε∞ found by perturbation theory with r²SCAN."], "by_quantity": ["standard entropy: r²SCAN, harmonic, at 298 K", "heat capacity: r²SCAN, harmonic, at constant volume, at 298 K", "highest phonon at Γ without LO–TO splitting: r²SCAN, harmonic"], "in_general": "Force constants come from frozen waves, after relaxing the crystal again if the functional is another, and the LO–TO splitting from Born charges. Anharmonicity is left out, so a structure that heat keeps stable can have imaginary modes. Soft modes depend strongly on the cell, and therefore on the functional. Nine in ten simple crystals' entropies lie within 6% of measured ones (76 tests; CRC Handbook; Robie and Hemingway, 1995). The DFT code gives the forces and Born charges. Our own scripts find the force constants and frequencies at the calculated wavevectors. phonopy interpolates between them, and the scripts sum over its modes."}, "notes": ["Harmonic phonons with r²SCAN, by frozen waves at 4 distinct wavevectors, interpolated by phonopy from a superlattice that is at least 11 Å across. The LO–TO splitting is from Born charges and ε∞ found by perturbation theory with r²SCAN.", "Dispersion: every mode's frequency in cm⁻¹ along three lines from Γ, in the reciprocal axes of the conventional cell, up to the wave that doubles the primitive cell. A point with * is interpolated. At ζ = 0 the modes have the field of a long wave along that line."], "values": {"has_no_imaginary_phonon_by_r²SCAN": true, "lowest_optical_phonon_at_Γ_(negative_if_imaginary)_by_r²SCAN_in_cm⁻¹": 62, "highest_phonon_at_Γ_without_the_LO_shift_by_r²SCAN_in_cm⁻¹": 938, "lowest_phonon_among_the_waves_that_double_the_cell_(negative_if_imaginary)_by_r²SCAN_in_cm⁻¹": 43, "most_imaginary_phonon_(negative_or_0_if_there_is_none)_by_r²SCAN_in_cm⁻¹": 0, "top_of_the_phonon_spectrum_by_r²SCAN_in_cm⁻¹": 941, "mean_phonon_frequency_by_r²SCAN_in_cm⁻¹": 341, "ratio_of_the_lowest_phonon_gap's_upper_edge_to_its_lower_(1_if_there_is_no_gap)_by_r²SCAN": 1.3, "zero-point_energy_by_r²SCAN_in_meV_per_atom": 63.3, "vibrational_entropy_at_298_K_by_r²SCAN_in_J/(K·mol_of_atoms)": 26.0, "harmonic_heat_capacity_at_298_K_by_r²SCAN_in_J/(K·mol_of_atoms)": 19.3}, "structure": {"origin_choice": 2, "cell": {"a": 5.644, "c": 12.687}, "sites": [["Ba", "4a", 0, 0.25, 0.125], ["W", "4b", 0, 0.25, 0.625], ["O", "16f", 0.125, 0.0196, 0.7036]], "relaxed_in": "r²SCAN", "starting_structure": "a calculated one from the Materials Project"}, "notes_on_the_results": {"notes": ["Stability: no mode is imaginary at the wavevectors that were calculated, and the interpolation finds none between them, though it can miss a weak instability to a uniform strain.", "At Γ the optical modes are at 62, 77 (×2), 101 (×2), 102 (×2), 115, 131, 134 (×2), 156, 194 (×2), 206, 268, 302 (×2), 328, 331, 348, 352 (×2), 377, 385, 800 (×2), 806, 811 (×2), 834, 937 and 938 cm⁻¹. That is without the field of a longitudinal wave, which raises no mode above the highest. The whole spectrum's top is 941 cm⁻¹.", "On the zone's boundary, where a wave doubles the cell, the lowest mode at each point is 43 cm⁻¹ at q = (0, 0, 1), 50 cm⁻¹ at q = (1/2, 0, 1/2) and 51 cm⁻¹ at q = (1/2, 1/2, 0). The softest has 48% of its kinetic energy on W, 31% on Ba and 21% on O, and moves the atoms mostly perpendicular to c. O moves furthest. Here q is in the reciprocal axes of the conventional cell.", "Branches, with each element's share of their kinetic energy: 18 from 0 to 206 cm⁻¹ (40% O, 33% Ba, 27% W); 10 from 268 to 387 cm⁻¹ (95% O); 6 from 797 to 901 cm⁻¹ (88% O, 12% W); 2 from 933 to 941 cm⁻¹ (100% O). The widest gap between them spans 410 cm⁻¹. The lowest gap runs from 206 to 268 cm⁻¹, and the frequency of its upper edge is 1.30 times that of its lower edge.", "The mean frequency is 341 cm⁻¹. By element it is 102 for Ba, 191 for W and 438 for O. At 298 K the root-mean-square displacement along one axis, averaged over all directions, is 0.095 Å for Ba, 0.090 Å for W and 0.119 Å for O.", "The zero-point energy is 63.3 meV per atom, and the vibrational free energy, with it, is 22 meV per atom at 298 K, −85 at 600 K and −281 at 1000 K. At 298 K the entropy is 26.0 and the heat capacity at constant volume 19.3 J/(K·mol of atoms), which is 77% of 3R. These leave out anharmonicity and thermal expansion.", "Along (ζ, 0, 0), ζ = 0: 0 (×3), 62, 77 (×2), 101 (×2), 102, 115, 122, 131, 134, 156, 158, 194 (×2), 206, 268, 302, 324, 328, 331, 348, 352 (×2), 377, 385, 800 (×2), 806, 811, 834, 901, 937, 938; ζ = 1/2*: 58, 59, 60, 67, 81, 88, 90, 97, 105, 111, 119, 127, 153, 161, 171, 173, 184, 195, 285, 307, 310, 332, 332, 345, 356, 358, 367, 370, 801, 804, 810, 818, 829, 891, 937, 938; ζ = 1: 43 (×2), 62 (×2), 78 (×2), 87 (×2), 115 (×2), 122 (×2), 154 (×2), 167 (×2), 169 (×2), 304 (×2), 324 (×2), 342 (×2), 354 (×2), 379 (×2), 797 (×2), 814 (×2), 867 (×2), 937 (×2).", "Along (ζ, ζ, 0), ζ = 0: as above; ζ = 1/4*: 33, 43, 63, 73, 76, 84, 88, 98, 100, 121, 122, 133, 138, 161, 166, 179, 191, 205, 272, 302, 311, 336, 339, 342, 349, 353, 365, 384, 802, 809, 813, 815, 825, 888, 936, 938; ζ = 1/2: 51 (×2), 66 (×2), 81 (×2), 87 (×2), 107 (×2), 126 (×2), 151 (×2), 173 (×2), 189 (×2), 290 (×2), 322 (×2), 346 (×2), 355 (×2), 371 (×2), 808 (×2), 820 (×2), 850 (×2), 937 (×2).", "Along (0, 0, ζ), ζ = 0: 0 (×3), 62, 77 (×2), 101 (×2), 102 (×2), 131, 134 (×2), 141, 156, 194 (×2), 206, 296, 302 (×2), 328, 331, 348, 352 (×2), 385, 387, 800 (×2), 811 (×2), 834, 893, 937, 938; ζ = 1/2*: 28 (×2), 45, 70 (×2), 74, 92 (×2), 110 (×2), 126, 133, 142 (×2), 157, 184 (×2), 193, 303 (×2), 306, 334, 336, 340, 353 (×2), 382, 383, 798 (×2), 813 (×2), 845, 885, 936, 938; ζ = 1: 43 (×2), 62 (×2), 78 (×2), 87 (×2), 115 (×2), 122 (×2), 154 (×2), 167 (×2), 169 (×2), 304 (×2), 324 (×2), 342 (×2), 354 (×2), 379 (×2), 797 (×2), 814 (×2), 867 (×2), 937 (×2)."]}, "run_times": {"this_calculation": ["r²SCAN single point, 11 runs (12 atoms, 4×4×4 k-mesh): 7 to 27 s each on 4 vCPUs (AMD EPYC), summing to 3.8 min.", "r²SCAN single point, 32 runs (24 atoms, 32 k-points): 10 to 40 s each on 16 vCPUs, summing to 8.4 min.", "r²SCAN DFPT permittivity and Born charges with their ground state (12 atoms, 4×4×4 k-mesh): 54 s on 16 vCPUs (Intel Xeon).", "phonopy, phonon spectrum and thermal properties from given force constants (12 atoms): 6 s on 4 vCPUs (AMD EPYC).", "phonopy, phonon dispersion from given force constants (12 atoms): 2 s on 4 vCPUs (AMD EPYC).", "Together these used 2.7 vCPU-hours."]}}